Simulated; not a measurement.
{"formula": "Sc2InIrO8", "space_group": "Cmmm", "property": "optical response and colour of a metal", "method": {"name": "r²SCAN", "program": "dft", "known_error": "In our tests on 21 metals, its reflectance near 633 nm missed the measured one by 4 percentage points in the median, but by 19 to 28 in copper, TiN and AuAl₂, and in an earlier test by 38 in VN."}, "notes": ["The spectrum is that of independent particles, without local fields or spin–orbit coupling. The free electrons' damping isn't calculated, but taken as 0.1 eV. The transitions between bands are smeared by 0.1 eV, and their lifetimes, which would smooth peaks and dips, are left out.", "A reflectance is a flat surface's at normal incidence, and the colour is that of its mirror reflection in daylight. They and ε are means over polarisations. The film is free-standing and has that mean ε, and the sunlight is AM1.5G. The sphere is far smaller than the wavelength, and a value for a range is a mean over photon energy.", "These are the figures of the magnetic order that is given, and can change much with that order. The plasma energy and colour can be far off if the moments are false.", "The remaining notes are on the crystal's structure and ground state.", "Without a U, r²SCAN can turn an insulating oxide or halide with moments into a metal.", "The magnetic orders were compared without spin–orbit coupling, which is strong on Ir, and can change which is lowest.", "r²SCAN can give a metal moments that are too large, or that the real one lacks, and can choose the wrong order."], "caution": "Some of these results are doubtful; see the notes after them.", "structure": {"cell": {"a": 6.609, "b": 6.791, "c": 6.448}, "sites": [["Sc", "4k", 0, 0, 0.2452], ["In", "2b", 0.5, 0, 0], ["Ir", "2c", 0.5, 0, 0.5], ["O", "4g", 0.1928, 0, 0], ["O", "4h", 0.2137, 0, 0.5], ["O", "8n", 0, 0.3088, 0.2858]], "relaxed_in": "r²SCAN", "starting_structure": "a calculated one from the Alexandria database"}, "values": {"unscreened_plasma_energy_of_free_electrons_eV": null, "polarisation_of_plasmon_and_onset": "none, as they are those of the mean ε", "lowest_plasmon_eV": null, "interband_onset_eV": null, "reflectance_percent": {"450 nm": 25, "550 nm": 38, "633 nm": 38, "650 nm": 37}, "permittivity_at_633_nm": {"ε1": 2.3, "ε2": 9.8}, "interband_ε2": {"0.5 eV": 6.8, "0.75 eV": 6.5, "1 eV": 5.0, "1.25 eV": 7.4, "1.5 eV": 12, "2 eV": 9.7, "3 eV": 2.2, "5 eV": 1.1}, "colour_CIELAB": {"L*": 67, "a*": -2, "b*": 17, "C*": 17}, "sunlight_absorbed_by_an_opaque_piece_percent": 67, "daylight_through_a_10_nm_film_percent": 52, "width_of_hyperbolic_range_eV": 0.0, "absorption_of_a_small_sphere_in_water_um2_per_um3": {"400 to 700 nm": 29, "700 to 1350 nm": 6.0}, "mean_interband_ε2_from_800_to_2500_nm": 7.4}, "ground_state": {"method": "r²SCAN", "program": "dft", "energy_above_hull_meV_per_atom": 93, "magnetic_order": "ferromagnetic", "kind_of_order_is_decided_in_this_method": false}, "notes_on_the_results": {"notes": ["In this method it is a semimetal, whose few free carriers depend on how the Fermi level is smeared. Their plasma energy comes out about 0.8 eV (1.0 along a, 0.9 along b and 0.6 along c), which is too rough to count as a value, and the plasmon gets none either.", "Up to 8 eV, the mean ε₂ of the transitions between bands has local peaks of 12 at 1.5 eV and 6.9 at 7.4 eV. It is already over 1 at 0.3 eV, the lowest energy that is looked at, so no onset is given. But it falls under 1 higher up. Counting only energies below 5 eV, it stays there longest from 3.35 eV, and that stretch ends at 4.91 eV.", "At 633 nm, depending on the polarisation, it reflects 41% along a, 36% along b and 36% along c, a contrast of 5 points.", "Between 0.5 and 5 eV, a small sphere of it in water absorbs with its most prominent peak at 2.84 eV, where its cross-section for each volume is 40 μm² per μm³ and ε is −1.2 + 3.2i for the polarisation that absorbs most. The sphere's plasmon needs ε₁ near −3.5 and a small ε₂.", "From 2.04 eV to 2.98 eV, ε₁ is negative for one polarisation and positive for another, and that is the widest of several such stretches. But to count as hyperbolic it has to be larger in size than ε₂ in both, and no such range is 0.05 eV wide. Within that stretch it comes nearest at 2.84 eV, where ε is 0.96 + 3.4i along a, 0.74 + 1.8i along b and −1.2 + 3.2i along c.", "The remaining notes are on the crystal's structure and ground state.", "The magnetic order is undecided, since the lowest states are too close to rank with confidence.", "Spin–orbit coupling takes the ground state's density of states at the Fermi level from 0.16 to 0.22 per eV per atom."]}, "run_times": {"this_property": ["r²SCAN single point with independent-particle optics (12 atoms, 768 k-points, 384-point k-mesh for the optics, 114 bands, k·p interpolation between the k-points, spin-polarised): 51 s on 16 vCPUs (AMD EPYC)."]}}